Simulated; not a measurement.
{"formula": "Mg3BiSb", "space_group": "P-1", "property": "relaxed structure and formation energy", "method": {"name": "r²SCAN+rVV10", "program": "our DFT code"}, "notes": ["The values with spin–orbit coupling rest on a further run, with no atom moved. All the others leave it out. In our tests on six compounds, our DFT code and VASP differed by 0.01 eV per atom on average in the coupling's effect on the formation energy.", "The hull is built from a list of measured and predicted phases of these elements, in the same method. Most of those were relaxed by a learned potential and then loosely by DFT, which in a few left the potential's cell as it was.", "Without spin–orbit coupling, which lowers free atoms of Tl, Pb, Bi and Po, the cohesive energy is too high.", "A label such as Mg1 counts that element's sites, in the structure's order.", "Its two gaps alone don't show whether spin–orbit coupling has inverted the bands.", "Without spin–orbit coupling, the gap in r²SCAN+rVV10 of a compound of Pb, Bi or Po can be far wider than the real one, as it is in PbTe and Bi₂Te₃.", "With spin–orbit coupling a gap in r²SCAN+rVV10 is usually too narrow, unless the bands are inverted, so it needn't be nearer the real one than the gap without."], "structure": {"cell": {"a": 4.665, "b": 8.217, "c": 8.301, "alpha": 98.52, "beta": 90, "gamma": 106.22}, "sites": [["Mg", "2i", 0.0633, 0.1175, 0.2058], ["Mg", "2i", 0.1855, 0.3672, 0.5774], ["Mg", "2i", 0.3106, 0.6279, 0.9344], ["Bi", "2i", 0.1276, 0.2456, 0.8872], ["Sb", "2i", 0.3662, 0.7381, 0.6186]], "relaxed_in": "r²SCAN+rVV10", "before_relaxation": {"source": "a calculated one from the Alexandria database", "space_group": "P-1", "cell": {"a": 4.726, "b": 8.389, "c": 8.416, "alpha": 99.51, "beta": 90.02, "gamma": 105.99}, "sites": [["Mg", "2i", 0.0683, 0.1228, 0.2006], ["Mg", "2i", 0.1889, 0.37, 0.576], ["Mg", "2i", 0.308, 0.6272, 0.937], ["Bi", "2i", 0.129, 0.2429, 0.8819], ["Sb", "2i", 0.3628, 0.7348, 0.6222]]}}, "values": {"formation_energy_eV_per_atom": -0.382, "energy_above_hull_meV_per_atom": 20, "cohesive_energy_eV_per_atom": 2.54, "band_gap_eV": 1.12, "gap_is_direct": true, "least_direct_gap_eV": 1.12, "density_g_per_cm3": 4.44, "volume_Å3_per_atom": 30.19, "magnetic_order": "none", "formation_energy_with_spin_orbit_eV_per_atom": -0.368, "band_gap_with_spin_orbit_eV": 0.83, "least_direct_gap_with_spin_orbit_eV": 0.86, "dimensions_of_bonding": 3, "is_polar": false, "nearest_neighbours_Å": {"Mg–Bi": 2.85, "Mg–Sb": 2.89}, "neighbours": {"Mg1": "2 Bi at 2.85 and 2.97 Å, 2 Sb at 2.89 Å and 3 Mg (1 at 3.39 and 2 at 3.40 Å)", "Mg2": "1 Bi at 2.88 Å, 3 Sb at 2.89 Å and 4 Mg at 3.34 to 3.51 Å", "Mg3": "3 Bi (2 at 2.86 and 1 at 2.98 Å), 1 Sb at 2.89 Å and 5 Mg at 3.34 to 3.40 Å", "Bi": "6 Mg at 2.85 to 2.98 Å", "Sb": "6 Mg at 2.89 Å"}, "lowest_mixture_of_other_formulas": [{"formula": "Mg3Bi2", "space_group": "P-3m1", "share_of_atoms": 0.5, "formation_energy_eV_per_atom": -0.31, "structure_is_from": "the Materials Project"}, {"formula": "Mg3Sb2", "space_group": "Ia-3", "share_of_atoms": 0.5, "formation_energy_eV_per_atom": -0.492, "structure_is_from": "the Materials Project"}], "energy_above_that_mixture_meV_per_atom": 20}, "notes_on_the_results": {"notes": ["DFT reaches this structure both by itself and after a learned potential has taken the relaxation's first steps. No distortion of lower symmetry was looked for, except any that an order of spins or orbitals brings, so the crystal may be unstable against one.", "The formation energy is relative to hcp Mg, rhombohedral Bi and rhombohedral Sb.", "Another structure of this formula, one from the Materials Project in space group P3m1, lies 14 meV per atom below the crystal. That structure has a formation energy of −0.396 eV per atom and 26.7 Å³ per atom, and is listed with 5 atoms in its primitive cell. On its own mesh of k-points, that structure's gap is 0.5 eV in r²SCAN+rVV10 (a full calculation, which looks between those k-points, may find it up to 1 eV narrower, or closed).", "The Mg₃Sb₂ in the mixture lies 7 meV per atom below its usual form, which is in space group P-3m1 (COD 1539534).", "No moments survive from a start with parallel spins.", "The band gap is direct, at the zone-boundary point k = (0, 0.5, 0). Here k is in the reciprocal axes of the conventional cell."], "on_the_method": {"known_error": "On compounds with a large volume per atom in our tests, it missed measured formation enthalpies by 0.06 eV per atom and volumes by 1.7% on average. Its competing phases and elements may have used any of our builds. Put on one zero, their energies agreed within 0.13 meV per atom in nine of ten, but about one magnetic run in fifty ended in another state."}}, "run_times": {"relaxation_and_ground_state": ["The learned potential PET-MAD, first guess at the structure, which DFT may not use (10 atoms): 14 s on 4 vCPUs (Intel Xeon).", "Our DFT code, r²SCAN+rVV10 single point, 2 runs (10 atoms, 36 k-points, spin-polarised): 6 to 7 s each on 16 vCPUs (AMD EPYC).", "Our DFT code, r²SCAN+rVV10 single point (10 atoms, 24 k-points): 8 s on 4 vCPUs (AMD EPYC).", "Our DFT code, r²SCAN+rVV10 relaxation, 3 runs (10 atoms): from 8 s (36 k-points, 5 steps) to 15 s (36 k-points, 10 steps) on 16 vCPUs (AMD EPYC), summing to 32 s.", "Our DFT code, r²SCAN+rVV10 single point with band energies, 2 runs (10 atoms, 36 k-points): 8 s (bands at 28 k-points) and 10 s (bands at 100 k-points) on 16 vCPUs (AMD EPYC).", "Our DFT code, r²SCAN+rVV10+SOC single point with band energies, 2 runs (10 atoms, 24 k-points): 10 s (bands at 9 k-points) and 10 s (with a search for the band edges over many further k-points) on 16 vCPUs (AMD EPYC).", "Together these used 24 vCPU-minutes."]}}